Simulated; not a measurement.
{"formula": "Y2AgZn4Ga3", "space_group": "P-4m2", "property": "Bader charges", "method": {"name": "r²SCAN, with Bader's analysis of the density", "program": "our DFT code", "known_error": "In our tests on over 100 crystals, our DFT code's and VASP's mean charges of an element differed by 0.01 e in the median, and by about 0.3 e at most, in perchlorates, where our DFT code's match a calculation with all the electrons."}, "notes": ["Sites are numbered by element in the order of the structure's list, and are given only where an element's atoms differ by 0.05 e or more.", "A Bader charge is not an oxidation state: in a salt it's usually smaller, and in an alloy it also counts how the atoms share the space.", "Our own script averages the atoms' charges, and gives any maximum of the density on a bond between two like atoms of a non-metal or metalloid to those atoms.", "Electrons between the atoms, as in an electride, count as an atom's unless the density has a maximum there."], "values": {"mean_charges_e": {"Y": 1.69, "Ag": -0.61, "Zn": -0.29, "Ga": -0.54}, "charges_of_unlike_sites_e": {"Zn1": -0.2, "Zn2": -0.2, "Zn3": -0.38, "Ga1": -0.23, "Ga2": -0.69}, "mean_basin_volumes_Å3": {"Y": 16.8, "Ag": 21.1, "Zn": 17.1, "Ga": 19.9}}, "structure": {"cell": {"a": 4.145, "c": 10.632}, "sites": [["Y", "2g", 0, 0.5, 0.2557], ["Ag", "1a", 0, 0, 0], ["Zn", "1c", 0.5, 0.5, 0.5], ["Zn", "1d", 0, 0, 0.5], ["Zn", "2g", 0, 0.5, 0.8599], ["Ga", "1b", 0.5, 0.5, 0], ["Ga", "2g", 0, 0.5, 0.6359]], "relaxed_in": "r²SCAN", "starting_structure": "a calculated one from the Alexandria database"}, "ground_state": {"method": "r²SCAN", "program": "our DFT code", "energy_above_hull_meV_per_atom": 33, "magnetic_order": "none"}, "run_times": {"this_property": ["Our DFT code, r²SCAN single point with Bader charges (10 atoms, 486 k-points): 47 s on 4 vCPUs (AMD EPYC)."]}}